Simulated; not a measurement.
{"step": "Si–H → H in one of that atom's back bonds, in a cell of charge −1", "site": "a dangling bond on Si, backed by two Si and one Ge (a model of the Pb1 centre)", "place": "1.0 Å into the Si₀.₅Ge₀.₅ from interface 1, strained Si₀.₅Ge₀.₅(001) under SiO₂", "stack": "SiO₂ on strained Si₀.₅Ge₀.₅(001)", "series": ["H that leaves one passivated site, to end in a back bond (at H109, a dangling bond on Si, backed by two Si and one Ge (a model of the Pb1 centre)) in a stack of SiO₂ on strained Si₀.₅Ge₀.₅(001), by the charge", "the step X–H → H in one of that atom's back bonds, in a cell of charge −1 (X is the site's own atom), at the dangling bonds in a stack of SiO₂ on strained Si₀.₅Ge₀.₅(001)", "X–H → H in one of that atom's back bonds, in a cell of charge −1 (X is the site's own atom), at the dangling bond that H109 leaves in a stack of SiO₂ on Si(001) (model 3), and in stacks of the same bonding, by the channel's share of Ge"], "model": "The clean cell has 208 atoms and is 10.9 × 10.9 Å in the plane. It repeats 18 Å of Si₀.₅Ge₀.₅ and 12 Å of amorphous SiO₂, with no vacuum. In the plane the Si₀.₅Ge₀.₅ has r²SCAN's lattice constant of Si (a = 5.444 Å). The alloy is ordered, but its atoms that bond to the film's anions are all Si, and so are those that bear H. Its band edges are those of a 16-atom cell, which in r²SCAN lay within 0.06 eV (about 10% of the gap) of the mean of six random 64-atom ones. The film is one small, fully bonded network of about 2.2 g/cm³, which stands in for the glass. The channel's atoms with one, two and three bonds to O number 2, 5 and 2 at interface 1, and 2, 5 and 0 at interface 2. The cell has the bonds of a model of SiO₂ on Si(001). That is one of 48 networks that were annealed by switching bonds under a model of springs, with six H atoms on chosen sorts of site. The learned potential PET-MAD relaxed the lowest, and r²SCAN chose among eight for a low energy, a clean gap, a small field in the channel and a usual density. The cell was aged until 47 anneals and pushes with PET-MAD proposed nothing that r²SCAN put 0.01 eV lower. r²SCAN then relaxed its atoms and its period. A real interface has many local structures, and this is only one. The disorder of so small a cell leaves a built-in field of about 0.5 V/nm in the film, in HSE06, which shifts its levels with depth.", "method": "Plane-wave PAW DFT in our DFT code, with waves that fade out about a cutoff of 510 eV and end at 561, the one k-point (¼, ¼, ¼) and 0.01 eV of Gaussian smearing. A model of springs sketched routes for this step, with its possible partners and the sides from which they meet. PET-MAD and another learned potential followed those, and proposed 4 routes. The meta-GGA r²SCAN took a single point at each one's top, and relaxed the ends of each, with all atoms free in a fixed lattice. It ran a climbing-image nudged elastic band of five inner images on 1 of them. The values in the screened hybrid HSE06 and the double range-separated hybrid HISS are single points on r²SCAN's structures. A charge's periodic images are removed by this study's own solution of Komsa and Pasquarello's model for layered dielectrics. A band edge is the bulk's in the same functional, lined up by the potential in its layer. Every functional's start, top and end were solved with a search for lower electronic states. This is one step at one site of one model, and another mechanism can be lower. The energies have no vibrations, tunnelling or temperature.", "known_errors": "Against 10 measured activation energies of H₂'s reaction with dangling bonds and of the H's loss, with zero-point terms, HSE06 was 0.35 eV off on average (16% of their size). That missed our marks, but beat predicting no change between like cases. The others' mean misses were: HISS 0.36 eV (17%), r²SCAN 0.39 eV (18%). At the Si and Ge of a channel, its barriers counted from H₂ in the gas were on average 0.33 eV too low (21%), and its energies to free an H atom 0.48 eV too high (18%). Some of the measured barriers count from H₂ dissolved in the oxide, which could move that first error by 0.1 eV (6%) either way. Those are all in Si, SiGe, SiC or SiO₂, and no other material's, passivant's or step's energy was checked. This stack's HSE06 barrier for electrons from Si₀.₅Ge₀.₅ into amorphous SiO₂, as a mean over its interfaces, is 0.70 eV (23%) under one laboratory's measurement. In 162 cases drawn at random, a wider search from another seed found a top over 0.1 eV lower in r²SCAN for 11, by up to 1.05 eV (65% of its barrier). In 124 cases, VASP's r²SCAN barrier on the same structures differed by 0.01 eV on average (0.9%).", "notes": ["In r²SCAN H209 ends on Si97 alone, and not midway in a bond.", "The hybrids' values are single points on r²SCAN's path.", "In HSE06, HISS and r²SCAN the start has an electron in the stack's own bands, or on atoms further from the site. Its energy then may depend on this thin cell, so no barrier or reaction energy uses it.", "In HSE06, HISS and r²SCAN the top has an electron in the stack's own bands, or on atoms further from the site. Its energy then may depend on this thin cell, so no barrier or reaction energy uses it."], "conventions": "The reaction energy is the end's less the start's. Each is this route's own local minimum, with the reactants or the products side by side, and their lowest form can lie well under it. Atoms keep their numbers in the clean stack, but for added ones and the site's own H, which follow those, and z runs across the layers. Each near atom is given in one periodic image, so a bond may cross the cell's edge. An IAO charge is an atom's charge in our DFT code's intrinsic atomic orbitals. This thin cell's gap is wider than the bulk's, so it can hold a carrier on atoms that it would leave in a thick layer.", "bonds_in_r²SCAN": {"broken": ["Si97–Si102", "Si102–H209"], "formed": ["Si97–H209"]}, "eV over the neutral passivated site alone and an electron at the conduction edge of Si₀.₅Ge₀.₅": {"end": {"HSE06": 2.09, "HISS": 2.26, "r²SCAN": 2.08}}, "paths": {"r²SCAN": {"distance_along_it_angstrom": [0.0, 0.61, 1.17, 1.81, 2.37, 2.95, 3.5], "uncorrected_energy_eV": [0.0, 0.26, 1.23, 1.89, 1.83, 1.76, 1.74], "lengths_angstrom": {"Si97–Si102": [2.32, 2.29, 2.44, 2.89, 3.25, 3.69, 3.81], "Si97–H209": [2.99, 2.56, 2.04, 1.65, 1.54, 1.48, 1.47], "Si102–H209": [1.48, 1.49, 1.48, 1.6, 1.84, 2.36, 2.65]}}}, "hydrogen's_vibrations_in_r²SCAN": {"moving_atoms_with_all_others_held": ["H209"], "harmonic_modes_per_cm": {"start": [605, 656, 2249], "top": [685, 804, 1765], "end": [748, 866, 2218]}, "note": "The top's unstable mode needs atoms that are held here, so it isn't among these, and the top's zero-point term keeps a mode too many.", "zero_point_energy_to_add_eV": {"barrier": {"H": -0.016, "D": -0.011}, "reverse_barrier": {"H": -0.036, "D": -0.025}, "reaction_energy": {"H": 0.02, "D": 0.014}}}, "electrons_in_HSE06": {"gap of Si₀.₅Ge₀.₅, eV": 0.74, "start": {"iao_charges": {"H209": -0.07, "Si102": 0.01, "Si97": 1.44}, "hirshfeld_spins": {"Si48": 0.02, "Si44": 0.02, "Si46": 0.02, "Si30": 0.01}}, "top": {"iao_charges": {"H209": -0.12, "Si102": -0.07, "Si97": 1.6}, "hirshfeld_spins": {"Si48": 0.02, "Si44": 0.01, "Si46": 0.01, "Si55": 0.01}}, "end": {"iao_charges": {"H209": -0.17, "Si102": -0.21, "Si97": 1.54}, "hirshfeld_spins": {"Si102": 0.41}, "localised orbitals over the valence edge of Si₀.₅Ge₀.₅": [{"eV": -0.16, "spin": "down", "filling": 1.0, "largest_shares": {"Si102": 0.31, "Si94": 0.07, "Ge91": 0.07, "Si81": 0.05}}, {"eV": 0.67, "spin": "up", "filling": 1.0, "largest_shares": {"Si102": 0.35, "Si85": 0.06}}]}}, "ends_in_r²SCAN": {"start": [{"atom": "H209", "bonds_angstrom": {"Si102": 1.475}}, {"atom": "Si102", "bonds_angstrom": {"H209": 1.475, "Si97": 2.325, "Si94": 2.334, "Ge91": 2.366}, "bond_angles_degrees": [101.2, 108.1, 109.7, 111.3, 112.3, 113.7]}, {"atom": "Si97", "bonds_angstrom": {"O107": 1.619, "O197": 1.622, "O108": 1.63, "Si102": 2.325}, "bond_angles_degrees": [96.9, 106.6, 107.8, 111.2, 117.1, 117.2]}], "end": [{"atom": "H209", "bonds_angstrom": {"Si97": 1.469}}, {"atom": "Si102", "bonds_angstrom": {"Si94": 2.305, "Ge91": 2.351}, "bond_angles_degrees": [109.4]}, {"atom": "Si97", "bonds_angstrom": {"H209": 1.469, "O107": 1.605, "O197": 1.623, "O108": 1.625}, "bond_angles_degrees": [99.6, 106.8, 107.5, 109.9, 114.4, 118.7]}]}, "near_atoms_in_r²SCAN_angstrom": {"start": {"H209": [-0.89, 0.7, 0.33], "Si102": [-0.46, 0.32, -1.03], "Si97": [1.15, -1.29, -0.56], "O197": [0.68, -2.08, 0.78], "O108": [2.64, -0.64, -0.56], "O107": [1.42, -2.41, -1.69], "O177": [1.02, -0.69, 2.92], "Ge91": [0.59, 2.1, -2.18], "Si138": [0.39, -2.05, 2.36], "Si94": [-2.17, -0.63, -2.31], "O152": [-2.99, 1.19, 1.17], "O191": [-0.94, 3.12, 1.21], "Si90": [3.37, -0.29, -2.05], "Si101": [-3.23, -2.13, -0.85], "O171": [-3.73, -1.28, 0.46], "Si125": [-2.53, 2.74, 1.38], "O208": [3.42, 2.34, -0.35], "Si89": [0.39, -3.46, -2.41], "Si81": [1.94, 0.78, -3.62], "Si123": [-4.21, 0.11, 1.12], "Ge86": [-0.94, -2.04, -3.77], "H106": [3.41, -3.63, -0.2], "Si85": [-3.52, 0.86, -3.53], "Ge88": [-0.91, 3.49, -3.51], "Ge103": [-3.6, 3.89, -0.5], "Ge95": [-4.73, 2.42, -2.15]}, "top, those over 0.1 Å from the start": {"H209": [0.0, 0.0, 0.0], "Si102": [-0.94, 0.86, -0.97], "Si97": [1.05, -1.19, -0.49], "O108": [2.5, -0.5, -0.56], "O107": [1.16, -2.14, -1.76], "O152": [-3.0, 1.17, 1.3]}, "end, those over 0.1 Å from the start": {"H209": [0.63, 0.06, -0.04], "Si102": [-1.41, 1.28, -1.21], "Si97": [1.31, -1.22, -0.3], "O197": [0.87, -2.25, 0.87], "O108": [2.9, -0.96, -0.55], "O107": [0.93, -1.91, -1.7], "Si138": [0.44, -2.13, 2.42], "O152": [-2.98, 1.14, 1.37], "O191": [-0.9, 3.14, 1.3], "Si90": [3.46, -0.37, -2.04], "Si89": [0.34, -3.3, -2.35]}}, "other_routes_in_r²SCAN": ["Its end relaxed to the start's bonds, or most of the way.", "Its end relaxed to the start's bonds, or most of the way."], "run_times": ["r²SCAN relaxation in our DFT code (208 atoms): 57 s on 16 vCPUs (AMD EPYC).", "r²SCAN single point with a search for lower states in our DFT code, 4 runs (208 atoms): 113 to 295 s each on 16 vCPUs (AMD EPYC, Intel Xeon).", "sketches of the reaction's routes from a model of springs: 6 s on 2 vCPUs (AMD EPYC).", "searches for saddles and their ends with a learned potential, and not DFT (208 atoms): 10 s on one shared H100.", "r²SCAN single point in our DFT code, 4 runs (208 atoms): 106 to 234 s each on 16 vCPUs (AMD EPYC 9755, Intel Xeon, Intel Xeon 6975P-C).", "r²SCAN relaxation of a reaction's end in our DFT code, 7 runs (208 atoms): 143 to 889 s each on 16 vCPUs (AMD EPYC, AMD EPYC 9755, Intel Xeon, Intel Xeon 6975P-C).", "search of the reaction's routes with the learned potential PET-MAD (208 atoms): 774 s on 16 vCPUs (AMD EPYC).", "r²SCAN elastic band in our DFT code (208 atoms): 1,384 s on 32 vCPUs (Intel Xeon).", "HSE06 single point with a search for lower states in our DFT code, 4 runs (208 atoms): 472 to 1,240 s each on 32 vCPUs (AMD EPYC, Intel Xeon).", "HISS single point with a search for lower states in our DFT code, 4 runs (208 atoms): 601 to 1,262 s each on 32 vCPUs (AMD EPYC, Intel Xeon).", "r²SCAN displacements of hydrogen in our DFT code, 3 runs (208 atoms): 236 to 304 s each on 16 vCPUs (AMD EPYC)."]}